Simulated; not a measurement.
{"formula": "CdSiP2", "space_group": "I-42d", "property": "sound speeds, the Debye temperature, and rough estimates of the thermal conductivity", "method": {"name": "Christoffel's equation for sound, starting from the crystal as relaxed in BEEF-vdW", "program": "VASP 6.6.1", "run_in": "BEEF-vdW", "by_quantity": ["Debye temperature, longitudinal speed of sound, transverse speed of sound: BEEF-vdW, from the elastic constants"], "in_general": "The elastic constants, from strained cells in the ground state's own method, give the speeds and the Debye temperature. Cahill's model gives the conductivity of a glass, and Slack's formula a rough one for the crystal, with no scattering calculated and the anharmonicity guessed from Poisson's ratio. In our test on 51 measured crystals, with r²SCAN's elastic constants, Slack's was typically off by a factor of 2.6, either way. The ground state's own program gives the stresses. Our own scripts fit the elastic constants to them, and apply the published formulas."}, "values": {"longitudinal_sound_speed_of_a_polycrystal_in_km/s": 5.71, "shear_sound_speed_of_a_polycrystal_in_km/s": 3.18, "Debye_mean_of_the_sound_speeds_in_km/s": 3.51, "highest_sound_speed_in_any_direction_in_km/s": 6.09, "lowest_sound_speed_in_any_direction_in_km/s": 2.46, "acoustic_impedance_of_a_polycrystal_in_MRayl": 22.0, "Debye_temperature_from_the_elastic_constants_in_K": 374, "least_lattice_thermal_conductivity_at_300_K_by_Cahill's_model_in_W/(m_K)": 0.78, "lattice_thermal_conductivity_at_300_K_by_Slack's_formula_in_W/(m_K)": 7.3}, "structure": {"cell": {"a": 5.756, "c": 10.521}, "sites": [["Cd", "4a", 0, 0, 0], ["Si", "4b", 0, 0, 0.5], ["P", "8d", 0.2986, 0.25, 0.125]], "relaxed_in": "BEEF-vdW", "starting_structure": "a calculated one from the Open Quantum Materials Database"}, "notes_on_the_results": {"notes": ["Sound, from the elastic constants by VASP's BEEF-vdW: in a polycrystal 5.71 km/s lengthwise and 3.18 in shear, from a bulk modulus of 73.8 GPa, a shear modulus of 39.0 GPa and a density of 3.86 g/cm³. Its acoustic impedance is 22.0 MRayl.", "The three waves' speeds in km/s are 5.46, 3.72 and 3.55 along a; 5.02, 3.72 and 3.72 along c. Over all directions they range from 2.46 to 6.09.", "Debye temperature: 374 K, from a mean speed of 3.51 km/s, which is over the single crystal's directions and weights the slowest waves most.", "Cahill's model gives 0.78 W/(m K) at 300 K for the conductivity that its lattice would have as a glass, which is roughly the least that it could have.", "Slack's formula gives 7.3 W/(m K) at 300 K, for 8 atoms in the primitive cell and a Grüneisen parameter of 1.63, which is only guessed from Poisson's ratio, 0.28. No scattering of phonons was calculated."]}, "run_times": {"this_calculation": ["The learned potential PET-OMat, finite-difference Hessian to precondition DFT's relaxation, 4 runs (8 atoms): 8 to 9 s each on 4 vCPUs (AMD EPYC), summing to 33 s.", "VASP, BEEF-vdW relaxation in a fixed cell for the elastic constants, 4 runs (8 atoms, 5×5×5 k-mesh, 3 steps): 1.9 to 6.4 min each on 16 vCPUs, summing to 17 min.", "Together these used 4.5 vCPU-hours."]}}